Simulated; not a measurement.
{"formula": "Rb2MgBr3Cl", "space_group": "Immm", "property": "band gap", "method": {"name": "HSE06, without phonons or spin–orbit coupling, but for the values that name the coupling", "program": "dft"}, "notes": ["Coordinates of k are in the reciprocal axes of the conventional cell."], "structure": {"cell": {"a": 4.971, "b": 5.255, "c": 16.954}, "sites": [["Rb", "4i", 0, 0, 0.3586], ["Mg", "2a", 0, 0, 0], ["Br", "2d", 0.5, 0, 0.5], ["Br", "4i", 0, 0, 0.1586], ["Cl", "2b", 0, 0.5, 0.5]], "relaxed_in": "r²SCAN+rVV10", "starting_structure": "a calculated one from the Alexandria database"}, "values": {"band_gap_eV": 5.37, "gap_type": "indirect", "valence_top_at": "zone-boundary point k = (0.5, 0.5, 0)", "conduction_bottom_at": "Γ", "least_direct_gap_eV": 5.53, "least_direct_gap_at": "Γ", "band_gap_with_spin_orbit_eV": 5.31}, "ground_state": {"method": "r²SCAN+rVV10", "program": "dft", "energy_above_hull_meV_per_atom": 7, "band_gap_eV": 4.84, "magnetic_order": "none"}, "notes_on_the_results": {"notes": ["The gap with spin–orbit coupling is HSE06's, less the 0.06 eV that the coupling takes from the gap in r²SCAN on this structure."], "on_the_method": {"known_error": "In our tests on ten ionic halides to which it gave 4 to 6 eV, HSE06 was 1.1 to 2.6 eV narrower than the measured band gap."}}, "run_times": {"this_property": ["HSE06 single point with band energies (7 atoms, 32 k-points, bands at 4 k-points): 6 s on 16 vCPUs (AMD EPYC).", "r²SCAN single point, 2 runs (7 atoms): 5 s (48 k-points) and 16 s (200 k-points) on 4 vCPUs (Intel Xeon).", "r²SCAN single point with band energies, 2 runs (7 atoms, 48 k-points): 11 s (bands at 19 k-points) and 14 s (bands at 63 k-points) on 4 vCPUs (Intel Xeon).", "r²SCAN+SOC single point with band energies (7 atoms, 48 k-points, with a search for the band edges over many further k-points): 20 s on 16 vCPUs (Intel Xeon).", "Together these used 10 vCPU-minutes.", "Of these, the runs added for a study of the band edges with spin–orbit coupling (methods run: r²SCAN, r²SCAN+SOC) used 8.4 vCPU-minutes.", "A calculation may also rest on runs that weren't added for it."]}}